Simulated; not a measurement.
{"formula": "Cs2Hf(BO3)2", "space_group": "R-3m", "property": "electric field gradients and quadrupole couplings", "method": {"name": "r²SCAN+rVV10", "program": "dft", "known_error": "In our tests on 74 crystals, 83 quadrupole couplings of various elements lay typically 10% from the measured ones, and within 25% four times in five, though small ones can be far off."}, "notes": ["The gradients are for atoms at rest. Vzz is the tensor's principal value of largest size. A coupling is the size of eQVzz/h, for the isotope's tabulated quadrupole moment Q (Stone, IAEA, INDC(NDS)-0833, 2021).", "Spin–orbit coupling is left out, which can move the gradients at and beside Hf. In our tests it moved some heavy elements' by next to nothing, and Bi's in Bi₂Se₃ by over half.", "The remaining notes are on the crystal's structure and ground state.", "The gap in r²SCAN+rVV10 is typically 20 to 30% too narrow, by our tests."], "caution": "Some of these results are doubtful; see the notes after them.", "values": {"sites": {"Cs": {"Vzz_1e21_V_per_m2": 5.78, "asymmetry": 0.0, "isotope": "133Cs", "quadrupole_coupling_size_MHz": 0.479, "highest_NQR_line_MHz": 0.103}, "Hf": {"Vzz_1e21_V_per_m2": 11.9, "asymmetry": 0.0, "isotope": "177Hf", "quadrupole_coupling_size_MHz": 967, "highest_NQR_line_MHz": 207}, "B": {"Vzz_1e21_V_per_m2": 2.65, "asymmetry": 0.0, "Vzz_axis": "along c", "isotope": "11B", "quadrupole_coupling_size_MHz": 2.6, "highest_NQR_line_MHz": 1.3}, "O": {"Vzz_1e21_V_per_m2": -6.87, "asymmetry": 0.81, "isotope": "17O", "quadrupole_coupling_size_MHz": 4.25, "highest_NQR_line_MHz": 1.16}}}, "structure": {"cell": {"a": 5.354, "c": 20.263}, "sites": [["Cs", "6c", 0, 0, 0.2119], ["Hf", "3a", 0, 0, 0], ["B", "6c", 0, 0, 0.3905], ["O", "18h", 0.1489, 0.8511, 0.608]], "relaxed_in": "r²SCAN+rVV10", "starting_structure": "a calculated one, made by putting other elements into a structure from the Materials Project or the Crystallography Open Database and relaxing it with the learned potential PET-OMat"}, "ground_state": {"method": "r²SCAN+rVV10", "program": "dft", "energy_above_hull_meV_per_atom": 0, "magnetic_order": "none"}, "notes_on_the_results": {"notes": ["By Löwdin's projections, B's p orbital along the axis of Vzz holds 0.52 electrons, and the two across it 0.64 each on average. These counts move charge from anions to cations, so they compare only between sites with like neighbours, and to about 0.03 electron. In our tests an imbalance of under 0.2 electron followed the gradient poorly.", "Where the asymmetry is near 1, Vzz's sign and axis say little.", "The remaining notes are on the crystal's structure and ground state.", "The crystal's strongest bonds, judged by their lengths, formed layers before its relaxation, and now form a three-dimensional network."]}, "run_times": {"this_property": ["r²SCAN+rVV10 single point with electric field gradients (11 atoms, 245 k-points): 9 s on 4 vCPUs (AMD EPYC).", "r²SCAN+rVV10 single point (11 atoms, 245 k-points): 10 s on 4 vCPUs (AMD EPYC).", "Together these used 76 vCPU-seconds."]}}